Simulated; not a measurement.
{"formula": "LuScO3", "space_group": "P6_3/mmc", "property": "band gap under pressure", "method": {"name": "r²SCAN, from cells of slightly less and more volume with the shape and atoms relaxed, at 0 K", "program": "dft", "known_error": "In our tests of r²SCAN on nine mostly stiff crystals without moments, the gap's dE/d ln V was on average 1.0 eV from the measured one and its dE/dP 7 meV per GPa, though a soft crystal's error per GPa can be many times that."}, "notes": ["The remaining notes are on the crystal's structure and ground state.", "The gap in r²SCAN is typically 20 to 30% too narrow, by our tests."], "caution": "Some of these results are doubtful; see the notes after them.", "values": {"gap_slope_with_pressure_meV_per_GPa": 1.6, "gap_slope_with_log_volume_eV": -0.27, "least_direct_gap_slope_with_log_volume_eV": -0.4, "hydrostatic_bulk_modulus_GPa": 170}, "structure": {"cell": {"a": 3.508, "c": 12.288}, "sites": [["Lu", "2a", 0, 0, 0], ["Sc", "2c", "1/3", "2/3", 0.25], ["O", "2b", 0, 0, 0.25], ["O", "4f", "1/3", "2/3", 0.0816]], "relaxed_in": "r²SCAN", "starting_structure": "a calculated one from the Alexandria database"}, "ground_state": {"method": "r²SCAN", "program": "dft", "energy_above_hull_meV_per_atom": 59, "band_gap_eV": 3.46, "magnetic_order": "none"}, "notes_on_the_results": {"notes": ["With 2% less and more volume (steps of 0.02 in ln V), and the shape and atoms relaxed, the pressure changes by +3.55 and −3.27 GPa, which is a bulk modulus of 170 GPa. Each 1% of volume changes a by 0.29% and c by 0.43%.", "The r²SCAN gap changes by +3 meV when squeezed and by −8 meV when stretched, so dE/d ln V is −0.27 eV and dE/dP is 1.6 meV per GPa. The two sides differ, so that slope is rough.", "The least direct gap changes by +6 meV when squeezed and by −11 meV when stretched, so its dE/d ln V is −0.40 eV and its dE/dP is 2.4 meV per GPa. The two sides differ, so that slope is rough.", "A slope of under 1 eV in the volume is within the method's error, so even its sign is unsure.", "The remaining notes are on the crystal's structure and ground state.", "Another structure of this formula, one from the Materials Project in space group Pnma, lies 16 meV per atom below the crystal."]}, "run_times": {"this_property": ["r²SCAN relaxation in a fixed cell, 5 runs (10 atoms, 363 k-points): from 9 s (1 step) to 15 s (3 steps) on 4 vCPUs (AMD EPYC), summing to 63 s.", "r²SCAN single point with band energies, 3 runs (10 atoms, 98 k-points): from 10 s to 11 s (both of those: bands at 40 k-points) on 4 vCPUs (AMD EPYC), summing to 32 s.", "Together these used 6.3 vCPU-minutes."]}}